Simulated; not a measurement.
{"formula": "Ca2CrO3(PO4)", "space_group": "Cm", "property": "effective masses", "method": {"name": "r²SCAN+U without spin–orbit coupling or phonons, as the bare bands' conductivity masses, averaged over each edge's carriers at 300 K", "program": "The DFT code and BoltzTraP2 26.3.1"}, "notes": ["A carrier's mass is the harmonic mean over directions.", "The distance to the next band is the least at one k-point, among the states within 0.1 eV of the edge.", "A density-of-states mass is that of one band with both spins which would hold as many carriers.", "The moments are held in their order, which a real crystal may have lost at 300 K. Another order, even of nearly the same energy, can halve or double a heavy mass.", "These masses can depend strongly on the U, and with the same U two codes differed by a quarter in one of our tests. Real carriers in such a crystal may hop as small polarons, which are left out.", "Coordinates of k are in the reciprocal axes of the conventional cell.", "The remaining notes are on the crystal's structure and ground state.", "r²SCAN+U can choose the wrong magnetic order, or give one to a crystal that really has none."], "caution": "Some of these results are doubtful; see the notes after them.", "structure": {"cell": {"a": 7.051, "b": 9.156, "c": 4.79, "beta": 101.15}, "sites": [["Ca", "4b", 0, 0.1958, 0], ["Cr", "2a", 0.2874, 0, 0.5829], ["P", "2a", 0.7276, 0, 0.4124], ["O", "2a", 0.1395, 0, 0.2708], ["O", "2a", 0.5249, 0, 0.5069], ["O", "2a", 0.8782, 0, 0.6884], ["O", "4b", 0.2375, 0.3616, 0.2355], ["O", "4b", 0.2663, 0.148, 0.7811]], "relaxed_in": "r²SCAN+U (U = 1 eV on Cr)", "starting_structure": "a calculated one from the Open Quantum Materials Database"}, "values": {"electron_mass_mₑ": 4.3, "electron_masses_by_direction_mₑ": {"along c": 1.7, "normal to the bc plane": 11, "along b": 46}, "electron_density_of_states_mass_mₑ": 5.6, "effective_density_of_conduction_states_at_300_K_per_cm3": 3.3e+20, "conduction_bottom_at": "near k = (0.39, 0, 0.01)", "distance_to_the_next_conduction_band_of_its_spin_eV": 1.33, "distance_to_the_conduction_bottom_of_the_other_spin_eV": 0.88, "hole_mass_mₑ": 4.8, "hole_masses_by_direction_mₑ": {"at 21° from [101]": 3.5, "along b": 3.9, "along [10−1]": 13}, "hole_density_of_states_mass_mₑ": 3.3, "effective_density_of_valence_states_at_300_K_per_cm3": 1.5e+20, "valence_top_at": "zone-boundary point k = (0, 1, 0)", "distance_to_the_next_valence_band_of_its_spin_eV": 1.5, "distance_to_the_valence_top_of_the_other_spin_eV": 1.57}, "ground_state": {"method": "r²SCAN+U", "program": "dft", "energy_above_hull_meV_per_atom": 98, "magnetic_order": "ferromagnetic", "kind_of_order_is_decided_in_this_method": false}, "notes_on_the_results": {"notes": ["The gap of these bands, 0.61 eV, is well under HSE06's, 2.34, but HSE06 can overstate the gaps of such compounds, so either may be the nearer.", "The remaining notes are on the crystal's structure and ground state.", "The magnetic order is undecided, since the lowest states are too close to rank with confidence.", "The gap depends on the order: in r²SCAN+U and on the same k-points, another state, with opposed spins and no net moment, has a gap that is 0.24 eV wider.", "In our tests on oxides of tetravalent or pentavalent Cr, so narrow a gap in r²SCAN with a U was typically a quarter of HSE06's. So it may be several times too narrow, though the only one that we could set against measurement was too wide."], "on_the_method": {"known_error": "We have no test on magnets or on bands as narrow as its electrons' and holes', whose masses depend strongly on the functional and the U, and whose real carriers often hop as small polarons."}}, "run_times": {"this_property": ["r²SCAN+U single point with band energies, 6 runs (11 atoms, 288 k-points, spin-polarised): from 17 s (bands at 21 k-points) to 47 s (bands at 320 k-points) on 16 vCPUs (AMD EPYC), summing to 3.3 min.", "BoltzTraP2, band interpolation and Boltzmann transport (11 atoms, 2 bands, 379 irreducible k-points): 8 s on 4 vCPUs (Intel Xeon).", "Together these used 53 vCPU-minutes."]}}